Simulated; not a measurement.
{"formula": "CuAg2Au6", "space_group": "C2/m", "property": "electric field gradients and quadrupole couplings", "method": {"name": "r²SCAN", "program": "dft", "known_error": "These runs use's own PAW data, which differ from the ground state's."}, "notes": ["The gradients are for atoms at rest. Vzz is the tensor's principal value of largest size. A coupling is the size of eQVzz/h, for the isotope's tabulated quadrupole moment Q (Stone, IAEA, INDC(NDS)-0833, 2021). A site's number counts its element's sites in the structure's order.", "Spin–orbit coupling is left out, which can move the gradients at and beside Au. In our tests it moved some heavy elements' by next to nothing, and Bi's in Bi₂Se₃ by over half."], "caution": "Some of these results are doubtful; see the notes after them.", "values": {"sites": {"Cu": {"Vzz_1e21_V_per_m2": null}, "Ag": {"Vzz_1e21_V_per_m2": -1.05, "asymmetry": 0.47}, "Au1": {"Vzz_1e21_V_per_m2": -2.37, "asymmetry": 0.17, "Vzz_axis": "along b", "isotope": "197Au", "quadrupole_coupling_size_MHz": 31.4, "highest_NQR_line_MHz": 15.8}, "Au2": {"Vzz_1e21_V_per_m2": 3.17, "asymmetry": 0.27, "Vzz_axis": "at 50° to its shortest bond (to Cu)", "isotope": "197Au", "quadrupole_coupling_size_MHz": 42.0, "highest_NQR_line_MHz": 21.2}, "Au3": {"Vzz_1e21_V_per_m2": -5.68, "asymmetry": 0.6, "Vzz_axis": "at 88° to its shortest bond (to Cu)", "isotope": "197Au", "quadrupole_coupling_size_MHz": 75.2, "highest_NQR_line_MHz": 39.8}}}, "structure": {"cell": {"a": 9.095, "b": 4.099, "c": 8.623, "beta": 109.24}, "sites": [["Cu", "2a", 0, 0, 0], ["Ag", "4i", 0.333, 0, 0.4458], ["Au", "4i", 0.0041, 0, 0.6734], ["Au", "4i", 0.3259, 0, 0.1087], ["Au", "4i", 0.3444, 0, 0.7863]], "relaxed_in": "r²SCAN", "starting_structure": "a calculated one from the Alexandria database"}, "ground_state": {"method": "r²SCAN", "program": "dft", "energy_above_hull_meV_per_atom": 18, "magnetic_order": "none"}, "notes_on_the_results": {"notes": ["In 10²¹ V/m², Vzz comes out as −0.21 (asymmetry 0.74) at Cu. That isn't given as a value, since it changes much with the k-points.", "At Au1, a coarser mesh of k-points changes the gradient by 7%.", "By Löwdin's projections in the DFT code, Au1's d orbitals hold 9.79 electrons, and dxy + dx²−y² − (dxz + dyz)/2 − dz² is 0.00, with z along the axis of Vzz; Au2's d orbitals hold 9.77 electrons, and dxy + dx²−y² − (dxz + dyz)/2 − dz² is −0.01, with z along the axis of Vzz; Au3's d orbitals hold 9.78 electrons, and dxy + dx²−y² − (dxz + dyz)/2 − dz² is +0.01, with z along the axis of Vzz. These counts move charge from anions to cations, so they compare only between sites with like neighbours, and to about 0.03 electron. A positive imbalance makes Vzz more positive, but uneven p orbitals, which aren't counted, often outweigh it.", "The gradient at Au1, Au2 and Au3 is less sure than the known error says. Those of linear gold(I) were 11 to 38% too small, and those of square-planar gold(III) up to 1.9 mm/s off, most of all where the measured one is near zero.", "At Ag, a coarser mesh of k-points may change the gradient by up to a quarter, or by 0.04 × 10²¹ V/m² where it is small."]}, "run_times": {"this_property": ["r²SCAN single point with electric field gradients (9 atoms, 2,560 k-points): 24 s on 16 vCPUs (AMD EPYC).", "r²SCAN single point with electric field gradients on a coarser k-mesh as a check (9 atoms, 1,512 k-points): 63 s on 16 vCPUs (Intel Xeon).", "r²SCAN single point (9 atoms, 648 k-points): 20 s on 16 vCPUs (AMD EPYC).", "Together these used 29 vCPU-minutes."]}}